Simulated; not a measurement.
{"formula": "Zr3PoCl7", "space_group": "P1", "property": "refractive index and optical absorption", "method": {"name": "r²SCAN+rVV10 by independent particles, moved to HSE06's gap, without excitons, local fields, phonons or spin–orbit coupling", "program": "dft", "known_error": "We have no test on magnets, and in our tests on 54 other crystals with direct gaps over 1.2 eV, it missed the refractive index measured below the gap by 3% on average."}, "notes": ["In a magnet one shift for all transitions is crude, and those within an ion's own shell, which colour many such crystals, are missing. Local fields would lower the index and the absorption most for light polarised perpendicular to its layers. In our tests on four layered semiconductors, that index less the one within the layers was 0.2 to 0.6 too high, so a large birefringence may be half the real one, and a small one many times too small or of the wrong sign. If p, d or f levels of Po form a band edge, spin–orbit coupling mixes them, which can brighten a weak or forbidden transition, though not one that parity forbids, and can shrink the spread between polarisations.", "Spin–orbit coupling, which is left out, narrows the band gap by an estimated 0.06 eV, and may move the onsets by as much.", "The onsets share the error of HSE06's gap. We have no test on such magnets, and in our tests on 44 magnetic insulators of 3d metals HSE06 missed the measured gap by 0.7 eV on average.", "The remaining notes are on the crystal's structure and ground state.", "Nearly all the compounds of Po from which the hull is built are copies of like elements' compounds, so a missing competing phase is likelier than usual.", "Without a U, the gap in r²SCAN+rVV10 of a compound with moments on an open d shell can be several times too narrow.", "r²SCAN+rVV10 can choose the wrong magnetic order, or give one to a crystal that really has none."], "caution": "Some of these results are doubtful; see the notes after them.", "values": {"refractive_index_at_long_wavelengths": 2.33, "electronic_permittivity": 5.42, "refractive_index_at_589_nm": 2.67, "refractive_index_at_589_nm_by_polarisation": {"at 21° from a": 2.49, "at 33° from c": 2.6, "at 56° from b": 2.93}, "birefringence_at_long_wavelengths": 0.256, "birefringence_at_589_nm": 0.431, "abbe_number": null, "onset_of_direct_absorption_at_1_per_μm_eV": 1.21, "onset_above_band_gap_eV": 0.04, "onset_of_direct_absorption_at_10_per_μm_eV": 2.57, "direct_absorption_at_589_nm_per_μm": 4.8, "efficiency_of_an_ideal_solar_cell_0.5_μm_thick_by_direct_absorption_percent": 25.4}, "structure": {"cell": {"a": 6.835, "b": 7.227, "c": 7.234, "alpha": 61.1, "beta": 88.53, "gamma": 88.69}, "sites": [["Zr", "1a", 0, 0, 0], ["Zr", "1a", 0.0004, 0.4542, 0.5444], ["Zr", "1a", 0.9914, 0.444, 0.9912], ["Po", "1a", 0.3264, 0.2872, 0.8289], ["Cl", "1a", 0.1876, 0.801, 0.3448], ["Cl", "1a", 0.1904, 0.3072, 0.3296], ["Cl", "1a", 0.1898, 0.7844, 0.8539], ["Cl", "1a", 0.7611, 0.1359, 0.1802], ["Cl", "1a", 0.7638, 0.6344, 0.6821], ["Cl", "1a", 0.7839, 0.6366, 0.1829], ["Cl", "1a", 0.789, 0.1299, 0.6764]], "relaxed_in": "r²SCAN+rVV10", "starting_structure": "a guess, made by putting other elements into another crystal's structure, with its cell estimated from like compounds, by learned potentials and a fit to DFT's volumes"}, "ground_state": {"method": "r²SCAN+rVV10", "program": "dft", "energy_above_hull_meV_per_atom": 14, "magnetic_order": "antiferromagnetic"}, "notes_on_the_results": {"notes": ["Every transition is moved up by 0.51 eV, which makes the least direct gap 1.20 eV, as in HSE06. The band gap in HSE06 is 1.17 eV, and without phonons nothing is absorbed between the two.", "The transition across r²SCAN+rVV10's least direct gap is forbidden or nearly so: its Kane energy 2|p|²/m is under 0.01 eV. No transition at that point up to 3.0 eV higher has a mean Kane energy of 1 eV.", "Some polarisation reaches 1 per μm at 1.20 eV, and at 1.50 eV all of them do, a spread of 0.31 eV. The first polarisation lies at 55° from c and the last at 3° from a, 87° apart.", "Up to 8 eV, the mean ε₂, smoothed by 0.1 eV, has 5 peaks, of which the lowest in energy and the most prominent are 1.2 at 1.3 eV, 5.6 at 3.2 eV, 4.8 at 5.7 eV and 3.6 at 7.0 eV.", "Light of 589 nm lies above the direct gap, so the index there is the real part of a complex one, which we haven't tested and which can change fast with the wavelength. The mean index rises by 0.4568 from 656 to 486 nm, for an Abbe number of 3.6, which doesn't count, since the crystal absorbs at or near those wavelengths.", "Sunlight (AM1.5G) offers 41.5 mA/cm² above the band gap of 1.17 eV, of which a film 500 nm thick on a mirror, with no reflection at its front, absorbs 31.8. With only the radiative loss of a perfect absorber with that gap, a film's efficiency would be 25.4%.", "The remaining notes are on the crystal's structure and ground state.", "The crystal's structure is within 0.1 Å of space group Cm.", "The crystal's relaxation began in space group P3m1 with 11 atoms in the primitive cell, and didn't keep that symmetry."]}, "run_times": {"this_property": ["HSE06 single point with band energies (22 atoms, 12 k-points, bands at 8 k-points, spin-polarised): 91 s on 32 vCPUs (AMD EPYC).", "r²SCAN+rVV10 single point with independent-particle optics, 2 runs (22 atoms, 72 k-points, spin-polarised): 3.2 min (1 k-point for the optics, 65 empty bands) and 65 min (141 empty bands, k·p interpolation between the k-points) on 16 vCPUs (AMD EPYC).", "Together these used 19 vCPU-hours."]}}